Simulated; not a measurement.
{"material": "amorphous La₂Si₂O₇ on monolayer WSe₂", "family": "amorphous insulators on monolayer channels", "design": {"channel": "WSe2", "host": "Si", "guest": "La", "share": 0.5, "nitrogen": 0}, "what": "one periodic stack of amorphous La₂Si₂O₇ and monolayer WSe₂, with two interfaces", "formula": "La22W12H8O81Se24Si22", "method": "A stack is periodic, with one perfect trigonal prismatic sheet of 12 formula units between the two faces of a film of the insulator. The film was melted and quenched alone by the learned potential PET-MAD, with every mass set to 25 u, and four hydrogens on each face, which extra anions balance (two H₂O in an oxide). Restraints kept it within 21 Å, the anions apart, and each hydrogen on an anion near its face. That potential, with D3's dispersion, laid the sheet on the film and set the stack's height. Then r²SCAN+rVV10 relaxed its atoms for up to about eight steps at Γ, and r²SCAN at one other k-point lined up the sheet and the film's middle by the potentials at their atoms. The insulator's edges are medians over 6 cells of the glass alone, which PET-MAD quenched and r²SCAN relaxed. They are from PBE0 with 1/ε∞ of exact exchange, in one snapshot of PET-MAD's zero-point and 300 K vibrations. The sheet is cut from the 2H crystal, as r²SCAN+rVV10 relaxes that. Its edges are the free sheet's in HSE06, each moved as spin–orbit coupling moves r²SCAN's. The code is our DFT code, but for the crystal, the spin–orbit shifts and the glass's ε∞, which are VASP's.", "check_against_measurements": {"summary": "This method failed its check, against 20 barriers for holes by photoemission on MoS₂ and WS₂ of one or more layers. A change of insulator was 1.31 eV off (root mean square), where 0.5 was allowed and predicting no change gives 1.28. The values were 1.0 eV off, and the worst, one each of TiO₂ and ZnO, 2.5 eV. Three changes of channel on silica were 0.95 eV off, against 0.57. Six conduction edges by internal photoemission were from 0.4 eV too low to 1.4 eV too high. These figures are from before hydrogen was tethered to the anions in the melt. The channel's gap, which the barrier for electrons subtracts, is unchecked, as are the density, the permittivity and the bonds.", "properties": {}}, "caveats": ["The barriers rest on the dipoles of the film's faces, which the potential and the assumed amount of hydrogen set, and the standard errors leave that out. The potential feels no long-range field, and nothing keeps a film unpolarised. So a stack's barriers are for the film's middle, between faces whose own can differ by 2 eV. An insulator that is grown on a sheet may meet it quite differently, and its screening of the sheet's gap isn't included.", "A stack has a gap if r²SCAN gives it over 0.3 eV at its one k-point. The others are averaged in, and the mean is unsound if they are the majority.", "By our own rule, a cell is partly crystallised if its cations' strongest Bragg peak is over half a perfect crystal's. Glassy ones have 0.15 to 0.4 of it, and some lie between.", "The hybrid's gaps of these glasses can miss those of real films by about 2 eV either way. Silica's is 9.9 eV against a measured 8.9 (Afanas'ev and Stesmans, 2000).", "The quick quench leaves defects in some films, such as molecules of water, or silicon with under four anions."], "against_photoemission": "This very pair wasn't compared. In the check's SiO₂ on multilayer WSe₂, the insulator's conduction edge over the channel's valence edge is 0.41 eV below one group's measured value. This design may miss by another amount.", "this_stack": {"electron_barrier_ev": 2.536, "hole_barrier_ev": 2.451, "r2scan_gap_at_one_k_point_ev": 2.226}, "mean_of_all_stacks": {"electron_barrier_ev": 2.345, "hole_barrier_ev": 2.643, "percent_with_a_gap": 100.0}, "partly_crystallised": false, "strongest_bragg_peak_of_the_cations": 0.214, "closest_pair_across_without_hydrogen": {"atoms": "Se–O", "angstrom": 2.92}, "hydrogens_on_no_anion": 0, "oxygens_with_two_or_more_hydrogens": 0, "silicons_with_under_four_anions": 0, "quench_ps": 14.7, "structure_from_learned_potential": {"lattice_angstrom": [[11.424, 0.0, 0.0], [-5.712, 9.894, 0.0], [0.0, 0.0, 27.731]], "sites_fractional": [["W", 0.1643, 0.6595, 0.05], ["Se", 0.8306, 0.3262, 0.9908], ["Se", 0.832, 0.3267, 0.1102], ["W", 0.3298, 0.9927, 0.0505], ["Se", 0.9985, 0.6596, 0.9897], ["Se", 0.9985, 0.6604, 0.1101], ["W", 0.1653, 0.1605, 0.0498], ["Se", 0.8315, 0.8268, 0.9898], ["Se", 0.8313, 0.8268, 0.1099], ["W", 0.3318, 0.4939, 0.0498], ["Se", 0.9979, 0.1601, 0.99], ["Se", 0.9988, 0.1609, 0.1093], ["W", 0.4977, 0.8256, 0.0499], ["Se", 0.1651, 0.4938, 0.9896], ["Se", 0.1652, 0.4937, 0.11], ["W", 0.4977, 0.3282, 0.0507], ["Se", 0.165, 0.9935, 0.99], ["Se", 0.1636, 0.9932, 0.11], ["W", 0.6647, 0.6601, 0.0498], ["Se", 0.3322, 0.327, 0.9901], ["Se", 0.3305, 0.3274, 0.1103], ["W", 0.8313, 0.9929, 0.05], ["Se", 0.4983, 0.6601, 0.9893], ["Se", 0.498, 0.6599, 0.11], ["W", 0.6643, 0.1598, 0.0505], ["Se", 0.3312, 0.8267, 0.9903], ["Se", 0.3311, 0.8258, 0.11], ["W", 0.8319, 0.4939, 0.0503], ["Se", 0.496, 0.1604, 0.9919], ["Se", 0.4977, 0.1606, 0.1101], ["W", 0.9979, 0.8263, 0.0498], ["Se", 0.6648, 0.4927, 0.9903], ["Se", 0.6654, 0.4948, 0.1103], ["W", 0.9986, 0.3277, 0.0499], ["Se", 0.6647, 0.9934, 0.9907], ["Se", 0.6638, 0.9924, 0.1096], ["La", 0.4787, 0.355, 0.4352], ["O", 0.8445, 0.0699, 0.7905], ["O", 0.3234, 0.8368, 0.591], ["Si", 0.4396, 0.2867, 0.5886], ["O", 0.6195, 0.0907, 0.229], ["O", 0.4368, 0.6026, 0.3156], ["O", 0.1197, 0.2794, 0.7684], ["O", 0.066, 0.3033, 0.3676], ["Si", 0.5437, 0.0483, 0.8678], ["La", 0.0391, 0.1414, 0.6231], ["O", 0.2426, 0.64, 0.6553], ["La", 0.2918, 0.9445, 0.5197], ["O", 0.0963, 0.8068, 0.3719], ["O", 0.6329, 0.1526, 0.9093], ["O", 0.3873, 0.6844, 0.4171], ["La", 0.0347, 0.0486, 0.7504], ["O", 0.0255, 0.3771, 0.5], ["Si", 0.9974, 0.9332, 0.5199], ["O", 0.9713, 0.3269, 0.5918], ["O", 0.9151, 0.4859, 0.7722], ["O", 0.288, 0.8465, 0.7166], ["La", 0.8578, 0.3075, 0.3639], ["Si", 0.7768, 0.4139, 0.741], ["Si", 0.7414, 0.0209, 0.6545], ["O", 0.7097, 0.8551, 0.3989], ["O", 0.6228, 0.5712, 0.4509], ["O", 0.0337, 0.846, 0.5602], ["Si", 0.6849, 0.9644, 0.793], ["O", 0.8388, 0.2256, 0.2781], ["Si", 0.7525, 0.0072, 0.4197], ["La", 0.3011, 0.9505, 0.7905], ["Si", 0.6136, 0.1219, 0.7199], ["La", 0.183, 0.467, 0.4363], ["O", 0.83, 0.6657, 0.8239], ["Si", 0.1781, 0.2549, 0.3631], ["O", 0.6334, 0.9865, 0.845], ["O", 0.3825, 0.4619, 0.7839], ["O", 0.0367, 0.8145, 0.7592], ["Si", 0.5992, 0.2473, 0.5086], ["O", 0.3921, 0.4457, 0.237], ["O", 0.1346, 0.0947, 0.3642], ["La", 0.0795, 0.6367, 0.7107], ["O", 0.3534, 0.0021, 0.2128], ["Si", 0.4081, 0.4591, 0.2958], ["O", 0.8968, 0.4805, 0.5495], ["O", 0.1832, 0.7236, 0.4464], ["O", 0.1906, 0.126, 0.6747], ["O", 0.1083, 0.9649, 0.4778], ["O", 0.6236, 0.8685, 0.6663], ["O", 0.1581, 0.5851, 0.5617], ["O", 0.673, 0.1206, 0.6657], ["La", 0.7532, 0.3556, 0.6131], ["Si", 0.3481, 0.7962, 0.4356], ["La", 0.2886, 0.9766, 0.6537], ["La", 0.3978, 0.296, 0.7215], ["O", 0.7177, 0.3579, 0.3218], ["Si", 0.2292, 0.4367, 0.783], ["O", 0.7012, 0.9506, 0.2855], ["O", 0.6411, 0.8109, 0.7816], ["O", 0.6894, 0.3584, 0.4686], ["O", 0.5165, 0.3222, 0.6399], ["La", 0.7869, 0.5873, 0.5062], ["O", 0.5817, 0.609, 0.5519], ["O", 0.2728, 0.3305, 0.4109], ["O", 0.3548, 0.7609, 0.8017], ["O", 0.3585, 0.5105, 0.5005], ["O", 0.8246, 0.355, 0.8666], ["Si", 0.0516, 0.6797, 0.4092], ["La", 0.8458, 0.135, 0.5207], ["Si", 0.9858, 0.7704, 0.815], ["O", 0.5228, 0.1396, 0.8244], ["O", 0.4775, 0.2285, 0.3678], ["O", 0.8464, 0.8357, 0.4983], ["La", 0.9358, 0.3067, 0.8088], ["La", 0.4254, 0.7307, 0.7248], ["Si", 0.0182, 0.4454, 0.5508], ["O", 0.6415, 0.4156, 0.756], ["O", 0.2115, 0.5306, 0.7426], ["O", 0.7095, 0.0844, 0.3816], ["O", 0.0146, 0.0693, 0.5439], ["O", 0.5339, 0.4346, 0.3118], ["La", 0.5278, 0.8257, 0.3375], ["O", 0.4244, 0.9439, 0.294], ["O", 0.4086, 0.8449, 0.4885], ["Si", 0.9554, 0.7776, 0.613], ["O", 0.881, 0.0796, 0.6858], ["O", 0.9112, 0.083, 0.4347], ["O", 0.4761, 0.1251, 0.7149], ["O", 0.3904, 0.9054, 0.3931], ["O", 0.5557, 0.5985, 0.7043], ["O", 0.5677, 0.3441, 0.5487], ["O", 0.8207, 0.6327, 0.6023], ["La", 0.6286, 0.6053, 0.7844], ["O", 0.7879, 0.0393, 0.5988], ["O", 0.0153, 0.926, 0.8334], ["O", 0.0698, 0.7767, 0.6468], ["O", 0.4824, 0.1916, 0.2767], ["O", 0.9312, 0.6797, 0.4397], ["O", 0.6714, 0.1897, 0.5429], ["Si", 0.4754, 0.0567, 0.2521], ["La", 0.9556, 0.9018, 0.4095], ["O", 0.3632, 0.3769, 0.5806], ["O", 0.9025, 0.8743, 0.6348], ["Si", 0.7451, 0.0748, 0.2507], ["O", 0.0219, 0.5324, 0.3914], ["O", 0.7362, 0.2523, 0.7475], ["La", 0.2981, 0.0067, 0.3475], ["O", 0.5943, 0.9935, 0.7515], ["O", 0.8342, 0.0756, 0.2046], ["La", 0.2544, 0.688, 0.868], ["O", 0.3944, 0.6318, 0.5882], ["O", 0.3918, 0.9337, 0.8778], ["O", 0.2719, 0.3244, 0.3154], ["O", 0.2589, 0.1199, 0.7688], ["O", 0.4524, 0.1505, 0.4849], ["O", 0.6754, 0.9793, 0.4715], ["O", 0.102, 0.748, 0.8405], ["O", 0.1699, 0.4623, 0.8339], ["Si", 0.4165, 0.5254, 0.554], ["Si", 0.5607, 0.3087, 0.3189], ["Si", 0.2789, 0.6782, 0.5999], ["O", 0.8287, 0.4644, 0.6864], ["La", 0.5765, 0.7358, 0.4756], ["O", 0.3396, 0.1261, 0.5813], ["La", 0.657, 0.6955, 0.6346], ["H", 0.3626, 0.0625, 0.1869], ["H", 0.4448, 0.5275, 0.219], ["H", 0.8091, 0.2865, 0.2663], ["H", 0.8676, 0.0137, 0.2066], ["H", 0.8262, 0.4402, 0.8672], ["H", 0.7109, 0.2397, 0.8966], ["H", 0.5939, 0.2311, 0.8187], ["H", 0.9819, 0.9301, 0.8648]]}, "structure_after_r2scan": {"lattice_angstrom": [[11.424, 0.0, 0.0], [-5.712, 9.894, 0.0], [0.0, 0.0, 27.731]], "sites_fractional": [["W", 0.1134, 0.6522, 0.0426], ["Se", 0.7797, 0.3198, 0.9841], ["Se", 0.7811, 0.319, 0.1037], ["W", 0.2796, 0.9855, 0.0426], ["Se", 0.946, 0.6515, 0.9824], ["Se", 0.948, 0.6533, 0.1032], ["W", 0.1139, 0.1528, 0.0418], ["Se", 0.7805, 0.8194, 0.9824], ["Se", 0.7805, 0.819, 0.1028], ["W", 0.2803, 0.4856, 0.0423], ["Se", 0.9461, 0.1527, 0.9819], ["Se", 0.9491, 0.1538, 0.1022], ["W", 0.4472, 0.819, 0.0427], ["Se", 0.1132, 0.4855, 0.982], ["Se", 0.1141, 0.486, 0.1027], ["W", 0.4466, 0.3195, 0.0428], ["Se", 0.1134, 0.9851, 0.9819], ["Se", 0.1134, 0.9866, 0.1026], ["W", 0.6136, 0.6522, 0.0426], ["Se", 0.2812, 0.3195, 0.9818], ["Se", 0.2793, 0.3188, 0.1026], ["W", 0.7807, 0.9862, 0.0428], ["Se", 0.447, 0.6527, 0.982], ["Se", 0.4466, 0.6519, 0.1027], ["W", 0.6135, 0.1519, 0.0435], ["Se", 0.2802, 0.8189, 0.9824], ["Se", 0.28, 0.8186, 0.1028], ["W", 0.7804, 0.4863, 0.0435], ["Se", 0.4472, 0.1525, 0.9831], ["Se", 0.446, 0.1527, 0.103], ["W", 0.9473, 0.8191, 0.0425], ["Se", 0.6143, 0.4854, 0.9826], ["Se", 0.6128, 0.486, 0.1033], ["W", 0.9472, 0.3195, 0.0426], ["Se", 0.6141, 0.986, 0.9832], ["Se", 0.6137, 0.9846, 0.1034], ["La", 0.521, 0.3853, 0.4295], ["O", 0.8374, 0.0215, 0.7774], ["O", 0.3371, 0.8431, 0.5977], ["Si", 0.467, 0.3151, 0.5922], ["O", 0.6166, 0.0754, 0.2265], ["O", 0.4701, 0.6074, 0.3239], ["O", 0.1148, 0.2398, 0.7731], ["O", 0.0988, 0.3181, 0.3716], ["Si", 0.5516, 0.0506, 0.8592], ["La", 0.1041, 0.2367, 0.6232], ["O", 0.2396, 0.6254, 0.658], ["La", 0.3295, 0.973, 0.528], ["O", 0.1166, 0.8205, 0.3782], ["O", 0.6206, 0.1566, 0.9025], ["O", 0.4136, 0.7027, 0.4207], ["La", 0.026, 0.0189, 0.7349], ["O", 0.0398, 0.389, 0.5036], ["Si", 0.0216, 0.9573, 0.5354], ["O", 0.9785, 0.3509, 0.5957], ["O", 0.9264, 0.4604, 0.7815], ["O", 0.3109, 0.8521, 0.7146], ["La", 0.8983, 0.3247, 0.354], ["Si", 0.79, 0.4015, 0.7491], ["Si", 0.7691, 0.0195, 0.6509], ["O", 0.7399, 0.8763, 0.4021], ["O", 0.6452, 0.5992, 0.4543], ["O", 0.0443, 0.8745, 0.5807], ["Si", 0.6792, 0.948, 0.7888], ["O", 0.8479, 0.2184, 0.2678], ["Si", 0.7845, 0.0302, 0.421], ["La", 0.2894, 0.9298, 0.7905], ["Si", 0.6287, 0.1165, 0.716], ["La", 0.205, 0.482, 0.4426], ["O", 0.8294, 0.6815, 0.8292], ["Si", 0.2087, 0.2664, 0.3721], ["O", 0.6756, 0.033, 0.8365], ["O", 0.3808, 0.4057, 0.7941], ["O", 0.038, 0.7815, 0.7635], ["Si", 0.6212, 0.2737, 0.511], ["O", 0.3899, 0.4533, 0.2433], ["O", 0.1617, 0.1055, 0.3738], ["La", 0.0928, 0.6257, 0.7199], ["O", 0.351, 0.9851, 0.2138], ["Si", 0.4332, 0.4653, 0.3002], ["O", 0.9115, 0.5016, 0.5503], ["O", 0.2032, 0.7256, 0.4486], ["O", 0.2253, 0.1809, 0.6685], ["O", 0.1332, 0.9734, 0.4948], ["O", 0.6602, 0.8691, 0.6705], ["O", 0.1739, 0.5985, 0.5628], ["O", 0.7029, 0.1189, 0.6651], ["La", 0.7723, 0.3742, 0.6173], ["Si", 0.3683, 0.8103, 0.4393], ["La", 0.2906, 0.9819, 0.6601], ["La", 0.4128, 0.2975, 0.7206], ["O", 0.7368, 0.3496, 0.3116], ["Si", 0.2343, 0.3967, 0.7844], ["O", 0.7034, 0.9449, 0.284], ["O", 0.5951, 0.7861, 0.793], ["O", 0.7093, 0.3875, 0.4714], ["O", 0.5479, 0.38, 0.642], ["La", 0.8023, 0.6095, 0.513], ["O", 0.5996, 0.6276, 0.557], ["O", 0.2976, 0.3421, 0.4207], ["O", 0.2757, 0.7069, 0.7896], ["O", 0.3775, 0.5424, 0.5046], ["O", 0.8698, 0.3246, 0.8809], ["Si", 0.069, 0.6891, 0.4137], ["La", 0.8613, 0.144, 0.5245], ["Si", 0.9875, 0.7685, 0.8196], ["O", 0.5082, 0.1306, 0.8177], ["O", 0.5083, 0.2405, 0.3652], ["O", 0.8739, 0.8643, 0.5094], ["La", 0.9317, 0.2597, 0.8112], ["La", 0.4249, 0.7172, 0.7229], ["Si", 0.0296, 0.4641, 0.5521], ["O", 0.6584, 0.4083, 0.7666], ["O", 0.2485, 0.4888, 0.7377], ["O", 0.7548, 0.1123, 0.3805], ["O", 0.0477, 0.1028, 0.5537], ["O", 0.562, 0.4382, 0.3052], ["La", 0.5474, 0.8315, 0.3416], ["O", 0.4316, 0.9381, 0.2958], ["O", 0.429, 0.8615, 0.4921], ["Si", 0.9643, 0.7729, 0.628], ["O", 0.9222, 0.0982, 0.6743], ["O", 0.9397, 0.1001, 0.4407], ["O", 0.5082, 0.1434, 0.7034], ["O", 0.4109, 0.9206, 0.3971], ["O", 0.5544, 0.5857, 0.7163], ["O", 0.5947, 0.3701, 0.5525], ["O", 0.8338, 0.6338, 0.6082], ["La", 0.6184, 0.5868, 0.7956], ["O", 0.7879, 0.0234, 0.5935], ["O", 0.0417, 0.9382, 0.8255], ["O", 0.0811, 0.7593, 0.6546], ["O", 0.4885, 0.1833, 0.275], ["O", 0.9551, 0.6943, 0.4469], ["O", 0.692, 0.2111, 0.5438], ["Si", 0.4764, 0.0444, 0.2519], ["La", 0.9858, 0.9194, 0.4224], ["O", 0.376, 0.3895, 0.5795], ["O", 0.9018, 0.8391, 0.6642], ["Si", 0.7461, 0.0631, 0.2462], ["O", 0.0336, 0.5419, 0.3931], ["O", 0.7444, 0.2369, 0.75], ["La", 0.3174, 0.0162, 0.3498], ["O", 0.5891, 0.9795, 0.7477], ["O", 0.8252, 0.0466, 0.2001], ["La", 0.2307, 0.6545, 0.8631], ["O", 0.4046, 0.6382, 0.5952], ["O", 0.415, 0.9104, 0.8657], ["O", 0.3083, 0.3306, 0.3253], ["O", 0.2544, 0.0696, 0.7433], ["O", 0.4745, 0.1769, 0.4871], ["O", 0.6961, 0.0041, 0.4702], ["O", 0.0922, 0.7453, 0.8523], ["O", 0.172, 0.4371, 0.8313], ["Si", 0.4348, 0.5454, 0.5573], ["Si", 0.5814, 0.3077, 0.3136], ["Si", 0.2869, 0.6833, 0.6045], ["O", 0.8423, 0.4607, 0.695], ["La", 0.5995, 0.7622, 0.481], ["O", 0.3847, 0.1523, 0.5894], ["La", 0.6646, 0.675, 0.6456], ["H", 0.3577, 0.0404, 0.1866], ["H", 0.4409, 0.5324, 0.2239], ["H", 0.8012, 0.2703, 0.2648], ["H", 0.8129, 0.9576, 0.1963], ["H", 0.8702, 0.4091, 0.8801], ["H", 0.7198, 0.222, 0.8961], ["H", 0.5703, 0.2243, 0.8095], ["H", 0.0209, 0.9681, 0.855]]}, "definitions": "The barrier for holes is the channel's valence edge less the insulator's, and that for electrons is the insulator's conduction edge less the channel's. By our own rule, the glass's valence edge passes over one filled level for every 20 anions, which in oxides usually puts it 0.2 to 0.7 eV under the highest, and with nitrogen can put it further. Its conduction edge passes over up to as many empty levels that are spread over fewer than ten atoms.", "run_times": ["r²SCAN and HSE06 on the channel in our DFT code, 2 runs (3 to 12 atoms): 24 to 45 s each on 16 vCPUs (AMD EPYC, Intel Xeon).", "melt, quench and vibrations of the glass with PET-MAD, 6 runs (99 atoms): 2,179 to 2,580 s each on 4 vCPUs (AMD EPYC).", "r²SCAN relaxation of the glass in our DFT code, 6 runs (99 atoms): 121 to 336 s each on 16 vCPUs (AMD EPYC, Intel Xeon).", "levels of the glass in our DFT code, once with HSE06 and twice with dielectric-dependent PBE0, 6 runs (99 atoms): 197 to 767 s each on 16 vCPUs (AMD EPYC, Intel Xeon).", "melt and quench of the film with PET-MAD, 16 runs (133 atoms): 1,903 to 3,085 s each on 4 vCPUs (AMD EPYC).", "relaxation of the sheet on the film with PET-MAD and D3, 16 runs (169 atoms): 377 to 664 s each on 4 vCPUs (AMD EPYC).", "r²SCAN+rVV10 relaxation of the stack in our DFT code, 16 runs (169 atoms): 89 to 166 s each on 16 vCPUs (AMD EPYC, Intel Xeon)."]}